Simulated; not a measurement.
{"formula": "Er(HSO4)3", "space_group": "P2_1/c", "property": "band gap", "method": {"name": "HSE06, without phonons or spin–orbit coupling", "program": "our DFT code"}, "notes": ["HSE06's band edges were sought on its k-mesh, at points where the ground state's bands lie at or near their edges, and where its own levels pointed to a narrower gap. So a place that symmetry doesn't fix is usually taken from those bands, and is only rough.", "Real 4f levels can lie within the gap, and absorb light below it.", "Coordinates of k are in the reciprocal axes of the conventional cell.", "The remaining notes are on the crystal's structure and ground state.", "Er is calculated as trivalent, with its 4f electrons held in the core, so their moment and levels are left out. Its PAW file is pslibrary's, regenerated with an added f projector that was set by agreement with VASP."], "values": {"band_gap_eV": 8.13, "gap_type": "indirect, but nearly direct", "valence_top_at": "near k = (0.08, 0, −0.5)", "conduction_bottom_at": "Γ", "least_direct_gap_eV": 8.15, "least_direct_gap_at": "Γ"}, "structure": {"cell": {"a": 5.202, "b": 13.547, "c": 13.242, "beta": 110.67}, "sites": [["Er", "4e", 0.2505, 0.1942, 0.4784], ["H", "4e", 0.0188, 0.5039, 0.3881], ["H", "4e", 0.2204, 0.6526, 0.7835], ["H", "4e", 0.3636, 0.578, 0.3097], ["S", "4e", 0.1152, 0.5605, 0.8909], ["S", "4e", 0.2108, 0.6248, 0.4907], ["S", "4e", 0.4508, 0.7019, 0.2274], ["O", "4e", 0.0188, 0.1945, 0.0458], ["O", "4e", 0.0721, 0.6036, 0.7777], ["O", "4e", 0.1273, 0.0865, 0.5838], ["O", "4e", 0.1394, 0.0451, 0.3807], ["O", "4e", 0.1676, 0.5519, 0.393], ["O", "4e", 0.1764, 0.7118, 0.1459], ["O", "4e", 0.2191, 0.5675, 0.5836], ["O", "4e", 0.3331, 0.213, 0.3169], ["O", "4e", 0.3612, 0.607, 0.967], ["O", "4e", 0.4764, 0.7303, 0.8167], ["O", "4e", 0.4725, 0.6704, 0.5011], ["O", "4e", 0.4884, 0.5944, 0.2708]], "relaxed_in": "r²SCAN", "starting_structure": "a calculated one from the Materials Project"}, "ground_state": {"method": "r²SCAN", "program": "our DFT code", "energy_above_hull_meV_per_atom": 0, "band_gap_eV": 6.86, "magnetic_order_without_4f_moments": "none"}, "notes_on_the_results": {"notes": ["At their nearest, the two edges' k-points lie 0.24 Å⁻¹ apart."], "on_the_method": {"known_error": "In our tests on 19 crystals other than halides to which it gave over 6 eV, HSE06 missed the measured gap, mostly an edge of absorption, by 0.65 eV on average, and was usually too narrow."}}, "run_times": {"this_property": ["Our DFT code, HSE06 single point with band energies (76 atoms, 6 k-points, bands at 8 k-points): 10 min on 32 vCPUs (AMD EPYC)."]}}